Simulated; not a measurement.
{"material": "Cu(001) on Ta₃N₅(011) (pseudobrookite structure)", "family": "metal films on covalent crystals", "design": {"metal": "Cu(001)", "substrate": "Ta3N5(011)"}, "interface": "Cu(001) on Ta₃N₅(011) (pseudobrookite structure)", "metal_structure": "fcc", "model": "A clean film on a clean face, at 0 K. It is strained to a common cell with at least six of its atoms to a layer, and never to a smaller one or a multiple of that, even where the two lattices match, so it usually meets the face at many different sites. The work of adhesion is the work to part them, or twice the metal's surface energy if that is less. The contact angle follows from it by the Young–Dupré equation.", "method": "r²SCAN+rVV10 with PAW at 450 eV, in the DFT code. The learned potential PET-MAD searched for the face's reconstruction and the film's placing, and DFT relaxed the lowest that it found, with the ceramic's lower half held and the film's outer layers rigid. There is no dipole correction. Each material's crystal and surface energy, and an insulator's band edges, were calculated once beforehand, and aren't among this design's timed runs.", "check_against_measurements": {"summary": "This method failed its check. The work of adhesion was compared with published wetting, mostly read at second hand. Nearly all is of liquid drops, whose works were divided by 0.78, the median ratio of the liquids' measured tensions to the calculated surface energies. On 27 pairs, changes were 0.65 J/m² off, where 0.45 was allowed and predicting none gives 0.61, and the values were 0.7 J/m² too high on average, perhaps because the measured faces were oxidised. Changes of metal on one crystal were 0.44 off, against 0.70, and changes of crystal 0.92, against 0.36. The angle was not scored, and the height and the barrier are unchecked. Only six of the listed crystals were compared, and no film of Sb, Bi or a compound.", "properties": {}}, "warnings": ["A barrier below about 1 eV may be no barrier at all, since r²SCAN's Fermi level stops near its own conduction edge, which lies up to 0.8 eV below HSE06's."], "work_of_adhesion_J_per_m2": 1.52, "work_to_part_J_per_m2": 1.52, "work_to_part_before_sides_relax_J_per_m2": 2.02, "work_to_part_by_PET_MAD_J_per_m2": 1.14, "given_back_as_sides_relax_J_per_m2": {"film": 0.15, "ceramic": 0.34}, "contact_angle_degrees": 104, "metal_surface_energy_J_per_m2": 2.02, "ceramic_surface_energy_mean_of_both_faces_J_per_m2": 1.81, "first_layer_above_highest_ceramic_atom_angstrom": 1.12, "first_layer_to_nearest_ceramic_atom": {"Cu–N": {"least_angstrom": 1.9, "mean_angstrom": 2.5, "film_atoms": 18, "film_atoms_near_the_least": 9, "near_means_within_angstrom": 0.35}, "Cu–Ta": {"least_angstrom": 2.52, "mean_angstrom": 3.09, "film_atoms": 18, "film_atoms_near_the_least": 4, "near_means_within_angstrom": 0.35}}, "in_the_top_angstrom_of_a_cell_of_the_bare_face": "2 N and 1 Ta", "area_angstrom2": 112.2, "film_principal_strains": [0.0243, -0.04], "angle_as_laid_between_film_shortest_in_plane_bond_and_face_shortest_repeat_degrees": 0.0, "k_mesh": [3, 2, 1], "electron_barrier_with_HSE06_edges_eV": 0.13, "ceramic_HSE06_gap_on_its_mesh_eV": 2.29, "barrier_range_over_the_middle_atoms_eV": 0.83, "barrier_definition": "The bulk's HSE06 conduction edge, lined up on the electrostatic potential at the slab's middle atoms, less the slab's r²SCAN+rVV10 Fermi level. The range is the span of those atoms' line-ups. That span is between single sites of a thin, relaxed slab, and isn't the mean's error. In 173 test designs the innermost atoms alone moved the mean by at most about 0.25 eV.", "bulk_HSE06_and_r2SCAN_edges_seconds_on_16_CPUs": 50, "crystals": ["Ta₃N₅ is indexed in Cmcm, with a = 3.869 Å, b = 10.242 Å, c = 10.269 Å, as DFT relaxed it. It started from the Crystallography Open Database's entry 1005006, which PET-MAD relaxed first."], "structure_relaxed_by_PET_MAD": {"cell_angstrom": [[7.737, 0.0, 0.0], [0.0, 14.504, 0.0], [0.0, 0.0, 29.075]], "elements": ["N", "N", "Ta", "Ta", "N", "N", "N", "N", "Ta", "Ta", "N", "N", "Ta", "Ta", "N", "N", "N", "N", "Ta", "Ta", "N", "N", "Ta", "Ta", "N", "N", "N", "N", "Ta", "Ta", "N", "N", "N", "N", "Ta", "Ta", "N", "N", "N", "N", "Ta", "Ta", "N", "N", "Ta", "Ta", "N", "N", "N", "N", "Ta", "Ta", "N", "N", "Ta", "Ta", "N", "N", "N", "N", "Ta", "Ta", "N", "N", "N", "N", "Ta", "Ta", "N", "N", "N", "N", "Ta", "Ta", "N", "N", "Ta", "Ta", "N", "N", "N", "N", "Ta", "Ta", "N", "N", "Ta", "Ta", "N", "N", "N", "N", "Ta", "Ta", "N", "N", "Cu", "Cu", "Cu", "Cu", "Cu", "Cu", "Cu", "Cu", "Cu", "Cu", "Cu", "Cu", "Cu", "Cu", "Cu", "Cu", "Cu", "Cu", "Cu", "Cu", "Cu", "Cu", "Cu", "Cu", "Cu", "Cu", "Cu", "Cu", "Cu", "Cu", "Cu", "Cu", "Cu", "Cu", "Cu", "Cu", "Cu", "Cu", "Cu", "Cu", "Cu", "Cu", "Cu", "Cu", "Cu", "Cu", "Cu", "Cu", "Cu", "Cu", "Cu", "Cu", "Cu", "Cu", "Cu", "Cu", "Cu", "Cu", "Cu", "Cu", "Cu", "Cu", "Cu", "Cu", "Cu", "Cu", "Cu", "Cu", "Cu", "Cu", "Cu", "Cu"], "positions_angstrom": [[3.867, 0.486, 5.5], [7.736, 0.486, 5.5], [1.933, 0.305, 6.056], [5.802, 0.305, 6.056], [7.736, 6.814, 6.424], [3.868, 6.814, 6.424], [1.934, 9.302, 6.699], [5.802, 9.302, 6.699], [7.737, 8.591, 7.091], [3.868, 8.591, 7.091], [1.933, 13.097, 6.981], [5.802, 13.097, 6.981], [1.934, 11.202, 7.47], [5.802, 11.202, 7.47], [7.736, 3.656, 7.608], [3.868, 3.656, 7.608], [7.737, 10.793, 7.864], [3.868, 10.793, 7.864], [1.933, 3.276, 8.118], [5.802, 3.276, 8.118], [1.933, 1.162, 7.839], [5.802, 1.162, 7.839], [7.736, 5.824, 8.02], [3.868, 5.824, 8.02], [1.934, 5.338, 8.497], [5.802, 5.338, 8.497], [7.737, 7.782, 8.84], [3.868, 7.782, 8.84], [1.934, 14.047, 8.973], [5.802, 14.047, 8.973], [1.934, 11.832, 9.39], [5.802, 11.832, 9.39], [7.737, 13.71, 9.492], [3.868, 13.71, 9.492], [7.737, 11.438, 9.862], [3.868, 11.438, 9.862], [1.933, 3.105, 10.029], [5.802, 3.105, 10.029], [7.737, 5.566, 10.435], [3.868, 5.566, 10.435], [1.934, 5.056, 10.703], [5.803, 5.056, 10.703], [0.0, 9.701, 10.712], [3.869, 9.701, 10.712], [0.0, 7.664, 10.85], [3.869, 7.664, 10.85], [1.934, 0.124, 11.139], [5.803, 0.124, 11.139], [1.934, 7.185, 11.331], [5.803, 7.185, 11.331], [-0.001, 14.163, 11.647], [3.868, 14.175, 11.647], [0.004, 12.133, 11.807], [3.873, 12.147, 11.808], [1.938, 2.192, 11.796], [5.798, 2.192, 11.796], [7.737, 1.714, 12.13], [3.869, 1.73, 12.108], [1.93, 4.136, 12.453], [5.82, 4.136, 12.453], [7.738, 10.399, 12.634], [3.868, 10.409, 12.634], [7.736, 8.155, 12.968], [3.867, 8.176, 12.944], [1.934, 10.092, 13.161], [5.803, 10.091, 13.16], [1.944, 7.85, 13.42], [5.795, 7.85, 13.418], [7.736, 14.014, 13.714], [3.867, 14.065, 13.734], [1.945, 1.932, 14.051], [5.793, 1.932, 14.05], [7.739, 1.512, 14.486], [3.871, 1.534, 14.558], [1.998, 6.105, 14.414], [5.743, 6.105, 14.414], [1.938, 3.996, 14.368], [5.804, 3.995, 14.368], [7.737, 11.077, 14.732], [3.868, 11.107, 14.7], [7.738, 3.638, 14.898], [3.87, 3.632, 14.916], [1.937, 10.625, 15.162], [5.798, 10.627, 15.16], [1.982, 8.625, 15.405], [5.763, 8.628, 15.406], [7.738, 13.186, 15.441], [3.87, 13.18, 15.431], [1.947, 12.577, 15.906], [5.792, 12.578, 15.905], [7.739, 0.554, 16.141], [3.873, 0.556, 16.243], [1.923, 6.88, 16.19], [5.819, 6.883, 16.189], [7.741, 6.618, 16.608], [3.875, 6.539, 16.984], [10.314, 10.101, 18.136], [10.405, 7.753, 18.486], [10.377, 5.282, 18.241], [10.318, 2.905, 18.194], [10.371, 0.499, 17.932], [10.205, 12.485, 17.899], [7.748, 10.19, 18.149], [7.743, 7.788, 18.211], [7.745, 5.273, 18.063], [7.743, 2.875, 18.105], [7.753, 0.463, 18.053], [7.746, 12.552, 18.3], [12.92, 10.098, 18.137], [12.83, 7.752, 18.494], [12.85, 5.285, 18.246], [12.906, 2.908, 18.196], [12.87, 0.502, 17.927], [13.02, 12.484, 17.895], [11.616, 11.416, 19.828], [11.615, 9.037, 20.094], [11.614, 6.47, 20.147], [11.614, 4.04, 20.017], [11.615, 1.63, 19.929], [11.618, -0.754, 19.807], [9.082, 11.369, 19.967], [9.004, 8.96, 19.989], [9.007, 6.493, 20.018], [9.008, 4.09, 19.917], [9.037, 1.653, 19.903], [9.103, -0.71, 19.894], [6.412, 11.369, 19.966], [6.493, 8.962, 19.992], [6.488, 6.492, 20.02], [6.483, 4.089, 19.919], [6.454, 1.653, 19.902], [6.393, -0.711, 19.894], [10.326, 10.143, 21.795], [10.326, 7.726, 21.795], [10.326, 5.308, 21.795], [10.326, 2.891, 21.795], [10.326, 0.474, 21.795], [10.326, 12.56, 21.795], [7.747, 10.143, 21.795], [7.747, 7.726, 21.795], [7.747, 5.308, 21.795], [7.747, 2.891, 21.795], [7.747, 0.474, 21.795], [7.747, 12.56, 21.795], [12.905, 10.143, 21.795], [12.905, 7.726, 21.795], [12.905, 5.308, 21.795], [12.905, 2.891, 21.795], [12.905, 0.474, 21.795], [12.905, 12.56, 21.795], [11.616, 11.352, 23.575], [11.616, 8.934, 23.575], [11.616, 6.517, 23.575], [11.616, 4.1, 23.575], [11.616, 1.682, 23.575], [11.616, -0.735, 23.575], [9.036, 11.352, 23.575], [9.036, 8.934, 23.575], [9.036, 6.517, 23.575], [9.036, 4.1, 23.575], [9.036, 1.682, 23.575], [9.036, -0.735, 23.575], [6.457, 11.352, 23.575], [6.457, 8.934, 23.575], [6.457, 6.517, 23.575], [6.457, 4.1, 23.575], [6.457, 1.682, 23.575], [6.457, -0.735, 23.575]]}, "structure_relaxed_by_DFT": {"cell_angstrom": [[7.737, 0.0, 0.0], [0.0, 14.504, 0.0], [0.0, 0.0, 29.075]], "elements": ["N", "N", "Ta", "Ta", "N", "N", "N", "N", "Ta", "Ta", "N", "N", "Ta", "Ta", "N", "N", "N", "N", "Ta", "Ta", "N", "N", "Ta", "Ta", "N", "N", "N", "N", "Ta", "Ta", "N", "N", "N", "N", "Ta", "Ta", "N", "N", "N", "N", "Ta", "Ta", "N", "N", "Ta", "Ta", "N", "N", "N", "N", "Ta", "Ta", "N", "N", "Ta", "Ta", "N", "N", "N", "N", "Ta", "Ta", "N", "N", "N", "N", "Ta", "Ta", "N", "N", "N", "N", "Ta", "Ta", "N", "N", "Ta", "Ta", "N", "N", "N", "N", "Ta", "Ta", "N", "N", "Ta", "Ta", "N", "N", "N", "N", "Ta", "Ta", "N", "N", "Cu", "Cu", "Cu", "Cu", "Cu", "Cu", "Cu", "Cu", "Cu", "Cu", "Cu", "Cu", "Cu", "Cu", "Cu", "Cu", "Cu", "Cu", "Cu", "Cu", "Cu", "Cu", "Cu", "Cu", "Cu", "Cu", "Cu", "Cu", "Cu", "Cu", "Cu", "Cu", "Cu", "Cu", "Cu", "Cu", "Cu", "Cu", "Cu", "Cu", "Cu", "Cu", "Cu", "Cu", "Cu", "Cu", "Cu", "Cu", "Cu", "Cu", "Cu", "Cu", "Cu", "Cu", "Cu", "Cu", "Cu", "Cu", "Cu", "Cu", "Cu", "Cu", "Cu", "Cu", "Cu", "Cu", "Cu", "Cu", "Cu", "Cu", "Cu", "Cu"], "positions_angstrom": [[3.867, 0.486, 5.5], [7.736, 0.486, 5.5], [1.933, 0.305, 6.056], [5.802, 0.305, 6.056], [7.736, 6.814, 6.424], [3.868, 6.814, 6.424], [1.934, 9.302, 6.699], [5.802, 9.302, 6.699], [7.737, 8.591, 7.091], [3.868, 8.591, 7.091], [1.933, 13.097, 6.981], [5.802, 13.097, 6.981], [1.934, 11.202, 7.47], [5.802, 11.202, 7.47], [7.736, 3.656, 7.608], [3.868, 3.656, 7.608], [7.737, 10.793, 7.864], [3.868, 10.793, 7.864], [1.933, 3.276, 8.118], [5.802, 3.276, 8.118], [1.933, 1.162, 7.839], [5.802, 1.162, 7.839], [7.736, 5.824, 8.02], [3.868, 5.824, 8.02], [1.934, 5.338, 8.497], [5.802, 5.338, 8.497], [7.737, 7.782, 8.84], [3.868, 7.782, 8.84], [1.934, 14.047, 8.973], [5.802, 14.047, 8.973], [1.934, 11.832, 9.39], [5.802, 11.832, 9.39], [7.737, 13.71, 9.492], [3.868, 13.71, 9.492], [7.737, 11.438, 9.862], [3.868, 11.438, 9.862], [1.933, 3.105, 10.029], [5.802, 3.105, 10.029], [7.737, 5.566, 10.435], [3.868, 5.566, 10.435], [1.934, 5.056, 10.703], [5.803, 5.056, 10.703], [0.0, 9.701, 10.712], [3.869, 9.701, 10.712], [0.0, 7.664, 10.85], [3.869, 7.664, 10.85], [1.934, 0.124, 11.139], [5.803, 0.124, 11.139], [1.934, 7.185, 11.331], [5.803, 7.185, 11.331], [-0.0, 14.142, 11.653], [3.868, 14.148, 11.664], [0.0, 12.125, 11.792], [3.869, 12.135, 11.793], [1.937, 2.187, 11.791], [5.799, 2.187, 11.791], [7.737, 1.718, 12.107], [3.868, 1.723, 12.106], [1.932, 4.15, 12.428], [5.802, 4.15, 12.428], [7.736, 10.384, 12.66], [3.868, 10.393, 12.662], [7.737, 8.163, 12.951], [3.869, 8.178, 12.932], [1.932, 10.057, 13.188], [5.804, 10.056, 13.188], [1.943, 7.867, 13.417], [5.794, 7.867, 13.418], [7.737, 14.027, 13.681], [3.868, 14.059, 13.705], [1.942, 1.937, 13.985], [5.794, 1.937, 13.985], [7.736, 1.512, 14.426], [3.868, 1.54, 14.493], [1.989, 6.093, 14.381], [5.746, 6.093, 14.383], [1.933, 4.037, 14.343], [5.802, 4.037, 14.343], [7.737, 11.078, 14.742], [3.868, 11.104, 14.697], [7.736, 3.628, 14.851], [3.868, 3.615, 14.886], [1.946, 10.654, 15.232], [5.79, 10.655, 15.232], [1.978, 8.614, 15.39], [5.756, 8.614, 15.39], [7.737, 13.218, 15.421], [3.868, 13.23, 15.426], [1.947, 12.636, 15.862], [5.79, 12.637, 15.862], [7.736, 0.581, 16.097], [3.869, 0.587, 16.202], [1.921, 6.883, 16.171], [5.813, 6.884, 16.172], [7.736, 6.596, 16.575], [3.866, 6.517, 16.941], [10.299, 10.079, 17.982], [10.415, 7.742, 18.414], [10.374, 5.26, 18.154], [10.317, 2.895, 18.109], [10.363, 0.488, 17.884], [10.194, 12.473, 17.853], [7.759, 10.181, 18.016], [7.744, 7.774, 18.147], [7.743, 5.237, 17.974], [7.748, 2.851, 18.032], [7.745, 0.429, 17.995], [7.743, 12.522, 18.22], [12.95, 10.076, 17.983], [12.826, 7.743, 18.425], [12.853, 5.262, 18.159], [12.916, 2.897, 18.109], [12.864, 0.49, 17.88], [13.026, 12.472, 17.852], [11.617, 11.386, 19.728], [11.616, 9.033, 19.987], [11.615, 6.453, 20.045], [11.614, 4.03, 19.919], [11.617, 1.622, 19.832], [11.614, -0.776, 19.718], [9.075, 11.343, 19.876], [9.012, 8.947, 19.893], [9.01, 6.48, 19.912], [9.013, 4.077, 19.833], [9.044, 1.64, 19.814], [9.099, -0.732, 19.81], [6.42, 11.343, 19.874], [6.489, 8.95, 19.897], [6.486, 6.479, 19.916], [6.48, 4.076, 19.834], [6.451, 1.64, 19.814], [6.39, -0.732, 19.81], [10.327, 10.13, 21.683], [10.327, 7.712, 21.683], [10.327, 5.295, 21.683], [10.327, 2.878, 21.683], [10.327, 0.461, 21.683], [10.327, 12.547, 21.683], [7.748, 10.13, 21.683], [7.748, 7.712, 21.683], [7.748, 5.295, 21.683], [7.748, 2.878, 21.683], [7.748, 0.461, 21.683], [7.748, 12.547, 21.683], [12.906, 10.13, 21.683], [12.906, 7.712, 21.683], [12.906, 5.295, 21.683], [12.906, 2.878, 21.683], [12.906, 0.461, 21.683], [12.906, 12.547, 21.683], [11.616, 11.338, 23.464], [11.616, 8.921, 23.464], [11.616, 6.504, 23.464], [11.616, 4.086, 23.464], [11.616, 1.669, 23.464], [11.616, -0.748, 23.464], [9.037, 11.338, 23.464], [9.037, 8.921, 23.464], [9.037, 6.504, 23.464], [9.037, 4.086, 23.464], [9.037, 1.669, 23.464], [9.037, -0.748, 23.464], [6.458, 11.338, 23.464], [6.458, 8.921, 23.464], [6.458, 6.504, 23.464], [6.458, 4.086, 23.464], [6.458, 1.669, 23.464], [6.458, -0.748, 23.464]]}, "run_times": ["search of a film's placings with PET-MAD (168 atoms): 139 s on 16 vCPUs (Intel Xeon).", "r²SCAN+rVV10 relaxation of a slab, 5 runs (72 to 168 atoms): 45 to 845 s each on 16 vCPUs (Intel Xeon).", "r²SCAN+rVV10 levels of a slab (168 atoms): 227 s on 16 vCPUs (Intel Xeon)."]}